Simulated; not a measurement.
{"formula": "Ge0.95Cd0.05Se", "space_group": "Pnma", "property": "random alloy", "of": {"alloy": "Ge1-xCdxSe", "x": 0.05}, "method": {"name": "r²SCAN+rVV10 on a special quasirandom cell of 80 atoms, at 0 K and without the entropy of mixing; the gap is HSE06's without spin–orbit coupling, self-consistent on one k-point, plus what a dense mesh adds in the end members, and with degenerate band edges averaged", "program": "The DFT code, and icet 4.0 for the arrangement", "known_error": "In our tests on 150 semiconductors to which it gave 1 to 4 eV, HSE06 missed the measured gap by 0.3 eV on average, and was up to about 1 eV too narrow in ionic ones."}, "notes": ["The gap with spin–orbit coupling is HSE06's, less the 0.02 eV that the coupling takes from the end members' gaps in r²SCAN+rVV10, in proportion.", "In our tests two codes' mixing energies differed by up to 1.3 meV per atom, which here would be 0.05 eV in the interaction parameter.", "The cell holds only 2 Cd atoms, so it is a rough stand-in for a random alloy.", "The distances are means over each shared site's 3 nearest atoms.", "The formation energy is relative to diamond Ge, hcp Cd and trigonal Se.", "Coordinates of k are in the reciprocal axes of the conventional cell."], "caution": "Some of these results are doubtful; see the notes after them.", "values": {"band_gap_eV": 1.36, "band_gap_with_spin_orbit_eV": 1.34, "gap_type": null, "bowing_at_this_x_eV": null, "end_members_gaps_in_this_structure_eV": {"GeSe": 1.36}, "mixing_energy_meV_per_atom": 10.8, "interaction_parameter_eV_per_shared_site": 0.456, "formation_energy_eV_per_atom": -0.223, "density_g_per_cm3": 5.38, "volume_Å3_per_atom": 23.69, "volume_above_vegards_law_percent": -1.1, "mean_nearest_neighbour_distances_Å": {"Ge–Se": 2.56, "Cd–Se": 2.7}}, "structure": {"cell": {"a": 10.957, "b": 3.805, "c": 4.547}, "sites": [[{"Ge": 0.95, "Cd": 0.05}, "4c", 0.1237, 0.25, 0.1181], ["Se", "4c", 0.3518, 0.25, 0.9905]], "relaxed_in": "r²SCAN+rVV10", "starting_structure": "one between the relaxed GeSe and CdSe, both begun in the structure of GeSe, which is a measured one from the Crystallography Open Database"}, "ground_state": {"method": "r²SCAN+rVV10", "program": "dft", "energy_above_hull_meV_per_atom": 44}, "notes_on_the_results": {"notes": ["The conduction bottom has only 42% of its weight near k = (0, 0.38, 0), unlike an end member's, so the gap counts as neither direct nor indirect. It may be narrower in a larger cell.", "The bowing has no value, since the end members' structures differ too much. Taken as they stand, the gaps would give 5.17 eV.", "That figure is of the gap from near k = (0, 0, 0.32) to near k = (0, 0.38, 0), which is 1.50 eV in GeSe and 3.56 in CdSe.", "In the form that it relaxes to, CdSe has a gap of 1.60 eV.", "CdSe keeps this space group, but differs much from GeSe in its atoms' places or its cell's shape, and the mixing energy and Vegard's law are taken from that form.", "Among measured and predicted phases the hull is of GeSe (R-3m) and CdSe (P6_3mc), and lies 33 meV per atom below those end members.", "The structure is the supercell's average, in GeSe's symmetry, and the atoms lie up to 0.54 Å from its sites. A learned potential took the relaxation's first steps, and DFT finished it.", "The GeSe on the hull lies 29 meV per atom below a measured form, which is in space group Pnma (COD 1528768)."]}, "run_times": {"this_property": ["r²SCAN+rVV10 single point (8 atoms, 50 k-points, spin-polarised): 8 s on 4 vCPUs (AMD EPYC 9R45).", "r²SCAN+rVV10 relaxation, 2 runs (8 atoms, 9 steps): 18 s (50 k-points) and 29 s (210 k-points) on 4 vCPUs.", "r²SCAN+rVV10 single point with band energies, 2 runs (8 atoms, 60 k-points): 6 s (bands at 11 k-points) and 15 s (bands at 84 k-points) on 4 vCPUs (Intel Xeon).", "The learned potential PET-MAD, first guess at the structure, which DFT may not use (8 atoms): 16 s on 4 vCPUs (Intel Xeon).", "r²SCAN+rVV10 single point, 8 runs (8 atoms): from 14 s (196 k-points, light settings) to 35 s (196 k-points, spin-polarised, light settings) on 4 vCPUs (Intel Xeon), summing to 3.0 min.", "r²SCAN+rVV10 relaxation, 4 runs: from 8 s (8 atoms, 96 k-points, 10 steps) to 5.6 min (80 atoms, 2×2×2 k-mesh, 10 steps) on 16 vCPUs, summing to 6.1 min.", "r²SCAN+rVV10 relaxation, 3 runs (8 atoms): from 15 s (36 k-points, 2 steps) to 62 s (64 k-points, 17 steps) on 4 vCPUs (Intel Xeon), summing to 1.8 min.", "r²SCAN+rVV10 single point with band energies, 2 runs: 18 s (8 atoms, 54 k-points, bands at 84 k-points) and 88 s (80 atoms, 1 k-point, bands at 5 k-points) on 16 vCPUs (Intel Xeon).", "r²SCAN+rVV10 single point with band energies, 3 runs (8 atoms, bands at 4 k-points): from 12 s (10 k-points) to 15 s (54 k-points) on 4 vCPUs (Intel Xeon), summing to 40 s.", "The learned potential PET-MAD, relaxations of the shaken end members, with the choice of their supercell (80 atoms): 66 s on 4 vCPUs (AMD EPYC).", "HSE06 single point with band energies, 4 runs (8 atoms, bands at 4 k-points): from 16 s to 74 s (both of those: 108 k-points) on 16 vCPUs, summing to 2.8 min.", "icet and the learned potential PET-MAD, search for a special quasirandom structure, and its relaxation to start DFT from (80 atoms): 79 s on 4 vCPUs (AMD EPYC).", "r²SCAN+rVV10+SOC single point with band energies, 2 runs (8 atoms, 10 k-points, bands at 4 k-points): 26 to 36 s each on 4 vCPUs (Intel Xeon).", "HSE06 single point with unfolded bands (80 atoms, 1 k-point, bands at 4 k-points): 34 min on 32 vCPUs (Intel Xeon).", "Together these used 22 vCPU-hours.", "Its runs, timed or not, include those on its pure end members."]}}